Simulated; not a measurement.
{"formula": "SnP2Se6", "space_group": "R3", "property": "infrared spectrum", "method": {"name": "r²SCAN+rVV10, from the harmonic vibrations at Γ and the Born charges, with the response to a field in r²SCAN", "program": "dft", "known_error": "In our tests of r²SCAN on 200 measured infrared and Raman lines of 41 crystals, half of the frequencies were within 1.6% and nine in ten within 7%, soft ones worst, but no intensity was compared with a measurement."}, "notes": ["By symmetry, the optical modes are 8A + 8E, seen in both Raman and infrared spectra.", "Only a few kinds of bond are examined in naming a mode's motion, so it may also stretch others.", "The lines are at their harmonic, transverse frequencies. Stability away from Γ wasn't calculated. Intensities are areas, averaged over directions and for a mole of the formula as it's written. A relative one has the largest as 100. Brackets give the direction of the field that is absorbed. Only the main shares of the kinetic energy are given.", "The values leave out spin–orbit coupling."], "caution": "The crystal's structure or ground state is in some doubt; see the notes after the results.", "structure": {"cell": {"a": 6.359, "c": 20.079}, "sites": [["Sn", "3a", 0, 0, 0], ["P", "3a", 0, 0, 0.2758], ["P", "3a", 0, 0, 0.3876], ["Se", "9b", 0.0018, 0.6614, 0.5796], ["Se", "9b", 0.0036, 0.3362, 0.0852]], "relaxed_in": "r²SCAN+rVV10", "starting_structure": "a calculated one, made by putting other elements into a structure from the Materials Project or the Crystallography Open Database and relaxing it with the learned potential PET-OMat"}, "values": {"infrared_active_lines": 16, "strongest_line_cm-1": 432, "its_intensity_km_per_mol": 1052, "total_intensity_km_per_mol": 2007, "highest_polar_longitudinal_frequency_cm-1": 465, "lines": [{"frequency_cm-1": 60, "symmetry": "E (⊥ c)", "relative_intensity": 0, "raman_active": true, "kinetic_energy": "Se 97%", "motion": "turns P₂Se₆ groups"}, {"frequency_cm-1": 65, "symmetry": "A (∥ c)", "relative_intensity": 0, "raman_active": true, "kinetic_energy": "Se 84%, Sn 15%", "motion": "turns P₂Se₆ groups"}, {"frequency_cm-1": 81, "symmetry": "A (∥ c)", "relative_intensity": 0, "raman_active": true, "kinetic_energy": "Se 100%", "motion": "bends P₂Se₆ groups"}, {"frequency_cm-1": 83, "symmetry": "E (⊥ c)", "relative_intensity": 12, "raman_active": true, "kinetic_energy": "Se 85%", "motion": "bends P₂Se₆ groups"}, {"frequency_cm-1": 121, "symmetry": "E (⊥ c)", "relative_intensity": 12, "raman_active": true, "kinetic_energy": "Se 53%, Sn 39%"}, {"frequency_cm-1": 126, "symmetry": "E (⊥ c)", "relative_intensity": 1, "raman_active": true, "kinetic_energy": "Se 90%", "motion": "bends P₂Se₆ groups"}, {"frequency_cm-1": 126, "symmetry": "A (∥ c)", "relative_intensity": 0, "raman_active": true, "kinetic_energy": "Se 40%, P 31%, Sn 29%"}, {"frequency_cm-1": 154, "symmetry": "A (∥ c)", "relative_intensity": 0, "raman_active": true, "kinetic_energy": "Se 99%", "motion": "bends P₂Se₆ groups"}, {"frequency_cm-1": 165, "symmetry": "E (⊥ c)", "relative_intensity": 0, "raman_active": true, "kinetic_energy": "Se 93%", "motion": "bends P₂Se₆ groups"}, {"frequency_cm-1": 176, "symmetry": "E (⊥ c)", "relative_intensity": 39, "raman_active": true, "kinetic_energy": "Se 74%, Sn 24%", "motion": "bends P₂Se₆ groups"}, {"frequency_cm-1": 212, "symmetry": "A (∥ c)", "relative_intensity": 5, "raman_active": true, "kinetic_energy": "Se 67%, Sn 32%", "motion": "stretches Sn–Se"}, {"frequency_cm-1": 218, "symmetry": "A (∥ c)", "relative_intensity": 0, "raman_active": true, "kinetic_energy": "Se 96%", "motion": "stretches P–P"}, {"frequency_cm-1": 314, "symmetry": "A (∥ c)", "relative_intensity": 4, "raman_active": true, "kinetic_energy": "P 57%, Se 38%", "motion": "stretches P–Se symmetrically"}, {"frequency_cm-1": 432, "symmetry": "E (⊥ c)", "relative_intensity": 100, "raman_active": true, "kinetic_energy": "P 80%, Se 20%", "motion": "stretches P–Se antisymmetrically"}, {"frequency_cm-1": 444, "symmetry": "E (⊥ c)", "relative_intensity": 16, "raman_active": true, "kinetic_energy": "P 84%, Se 16%", "motion": "stretches P–Se antisymmetrically"}, {"frequency_cm-1": 465, "symmetry": "A (∥ c)", "relative_intensity": 0, "raman_active": true, "kinetic_energy": "P 95%", "motion": "stretches P–Se symmetrically"}]}, "ground_state": {"method": "r²SCAN+rVV10", "program": "dft", "energy_above_hull_meV_per_atom": 0, "magnetic_order": "none"}, "notes_on_the_results": {"notes": ["The Born charges, as means over directions and each element's atoms, are 4.11 for Sn, 1.94 for P and −1.33 for Se. A line's dipole needn't follow from the mean Born charges, since their principal values run from 2.78 to 4.78 for Sn, from 0.46 to 2.75 for P and from −2.29 to −0.52 for Se.", "The remaining notes are on the crystal's structure and ground state.", "At its size, the gap in r²SCAN+rVV10 is typically 20 to 40% too narrow, by our tests, and can be under half the real one."]}, "run_times": {"this_property": ["r²SCAN+rVV10 finite-difference Γ-point phonons with their ground state (9 atoms, 100 k-points): 71 s on 16 vCPUs (AMD EPYC).", "r²SCAN DFPT permittivity and Born charges with their ground state (9 atoms, 100 k-points, further k-points of its own for the field's response): 49 s on 16 vCPUs (AMD EPYC).", "Together these used 32 vCPU-minutes."]}}